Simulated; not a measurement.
{"formula": "Mg2MnWO6", "space_group": "P2_1/c", "property": "orbital make-up of the electronic states", "method": {"name": "r²SCAN+U (U = 1.7 eV on Mn and 3 eV on W), with Löwdin's projections of the states", "program": "our DFT code", "known_error": "In our tests on eleven compounds of Cr to Ni, VASP's U, which acts on other orbitals than our DFT code's, gave the d states 1 to 9 points more of the valence edge, in one made the lowest empty state another band's, and moved the d states' centre up by up to 0.4 eV and the anion's p down by up to 0.6 in the five where those were compared, while another choice of orbitals often changes a share by 10 to 60% of itself."}, "notes": ["Our DFT code projects the states on free atoms' orbitals, made orthogonal by Löwdin's method, and our own script averages over energy, so counts and shares are approximate.", "A shell's centre is the mean energy of the middle 80% of its filled states, over all its element's atoms, and its marks are the means around their 10% and 90% points. Its count includes its share of the bonds, so a formally empty shell has one too.", "What a shell has below the lowest energy that is counted, as in the 2s bands of N, O and F, is left out, so its count can be short.", "Energies are from the valence-band top, and states are counted down to −12 eV. A shell may have gaps between its marks, so its centre is a mean and needn't be a level. Weight in a distant band can pull a mark far out, and the centre too.", "The U lowers the filled states of the shell that it acts on and raises the empty ones, so these figures depend on its size.", "The shares of the highest filled and the lowest empty state are means over any states that are degenerate with them. Those within 0.3 eV can differ, since a flatter band nearby can outweigh that state.", "The rest of the states lies in shells that aren't named, such as most elements' outer s, or in no orbital, as between the atoms. Most metals' empty p shells aren't projected on, so their neighbours' counts and shares take in part of that weight.", "These states are calculated without spin–orbit coupling, which would split W 5d.", "The remaining notes are on the crystal's structure and ground state.", "In our tests on oxides of divalent Mn or Ni, the gap in r²SCAN with a U was mostly too narrow, by up to 1.8 eV.", "r²SCAN+U can choose the wrong magnetic order, or give one to a crystal that really has none."], "values": {"filled_shells": {"Mn 3d": {"electrons_per_atom": 5.1, "centre_eV": -2.72, "lower_mark_eV": -5.3, "upper_mark_eV": -0.5}, "W 5d": {"electrons_per_atom": 3.0, "centre_eV": -5.87, "lower_mark_eV": -6.9, "upper_mark_eV": -3.3}, "O 2p": {"electrons_per_atom": 5.1, "centre_eV": -3.94, "lower_mark_eV": -6.4, "upper_mark_eV": -2.0}}, "shares_within_0.3_eV_of_the_valence_band_top_percent": {"Mn 3d": 50, "O 2p": 40, "W 5d": 5, "the rest": 5}, "shares_within_0.3_eV_of_the_conduction_band_bottom_percent": {"W 5d": 65, "O 2p": 22, "Mn 3d": 4, "the rest": 10}, "shares_of_the_highest_filled_state_percent": {"Mn 3d": 50, "O 2p": 43, "W 5d": 2, "the rest": 5}, "shares_of_the_lowest_empty_state_percent": {"W 5d": 67, "O 2p": 17, "Mn 3d": 5, "the rest": 11}}, "structure": {"cell": {"a": 5.166, "b": 5.327, "c": 9.33, "beta": 123.5}, "sites": [["Mg", "4e", 0.2251, 0.0409, 0.7254], ["Mn", "2a", 0, 0, 0], ["W", "2d", 0.5, 0, 0.5], ["O", "4e", 0.139, 0.1691, 0.4562], ["O", "4e", 0.2449, 0.7049, 0.4011], ["O", "4e", 0.4073, 0.1011, 0.2762]], "relaxed_in": "r²SCAN+U (U = 1.7 eV on Mn and 3 eV on W)", "starting_structure": "a calculated one from the Materials Project"}, "ground_state": {"method": "r²SCAN+U", "program": "our DFT code", "energy_above_hull_meV_per_atom": 70, "magnetic_order": "antiferromagnetic"}, "notes_on_the_results": {"notes": ["The remaining notes are on the crystal's structure and ground state.", "Another structure of this formula, one from the Materials Project in space group R3, lies 53 meV per atom below the crystal."]}, "run_times": {"this_property": ["Our DFT code, r²SCAN+U single point with density of states (40 atoms, 45 k-points, 539-point k-mesh for the density of states, spin-polarised): 2.1 min on 16 vCPUs (AMD EPYC)."]}}